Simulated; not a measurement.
{"formula": "Cu2GaAlS4", "space_group": "I-4", "property": "large polarons", "method": {"name": "r²SCAN, by Fröhlich's model and Feynman's solution of it, from the band masses, the Born charges and the vibrations at Γ", "program": "dft", "known_error": "In our tests on six simple semiconductors and halides, the electrons' coupling lay within 20% of the value that follows from measurements in five (listed by Devreese, arXiv:cond-mat/0004497) and was half of it in CuCl (whose measured phonon we took from memory), and holes, edges of d or f bands and compounds of Pb, Bi or Po weren't tested."}, "notes": ["Masses are in electron masses, at the polar phonons' energy from each band edge, and α is the Fröhlich coupling. The model leaves out short-range forces, which can trap a carrier whatever its α.", "The remaining notes are on the crystal's structure and ground state.", "r²SCAN puts Cu's and Ag's filled d levels too high, so such a compound's gap is typically 0.6 to 1.1 eV too narrow, and can close."], "structure": {"cell": {"a": 5.308, "c": 10.49}, "sites": [["Cu", "2a", 0, 0, 0], ["Cu", "2c", 0, 0.5, 0.25], ["Ga", "2b", 0, 0, 0.5], ["Al", "2d", 0, 0.5, 0.75], ["S", "8g", 0.2465, 0.252, 0.626]], "relaxed_in": "r²SCAN", "starting_structure": "a calculated one from the Materials Project"}, "values": {"electron_frohlich_coupling": 0.299, "electron_polaron_binding_meV": 14, "electron_polaron_mass_m_e": 0.25, "hole_frohlich_coupling": 0.616, "hole_polaron_binding_meV": 29, "hole_polaron_mass_m_e": 1.2, "mean_longitudinal_polar_phonon_meV": 46}, "ground_state": {"method": "r²SCAN", "program": "dft", "energy_above_hull_meV_per_atom": 1, "magnetic_order": "none"}, "notes_on_the_results": {"notes": ["ε∞ is 6.65 and ε₀ is 8.76, and 1/ε∞ − 1/ε₀, as a mean over directions, is 0.0362. The longitudinal polar modes that screen most lie between 34 and 58 meV.", "Electrons, at Γ: the conductivity mass is 0.23, and α uses ⟨√m⟩² = 0.23. Summed over the polar modes, α is 0.30, and with a mean phonon of 46 meV the length √(ħ/2mω) is 19.0 Å. The polaron is bound by 13.9 meV, and its mass is 0.25.", "Holes, at Γ: the conductivity mass is 1.1, and α uses ⟨√m⟩² = 0.99. Summed over the polar modes, α is 0.62, and with a mean phonon of 47 meV the length √(ħ/2mω) is 9.1 Å. The polaron is bound by 28.9 meV, and its mass is 1.2. By direction and band, the masses run from about 0.37 to 1.4 or more, so one mass stands for them only roughly.", "Each band within 0.12 eV of an edge is calculated out to 0.4 Å⁻¹ from it, and interpolated smoothly between the calculated directions. The conductivity mass is from the carriers' mean squared speed in those bands, by Boltzmann's weights. Their kT is set to two fifths of the phonons' energy, so that a parabolic band's current would be carried at that energy.", "For the coupling and the range of masses, a band is taken as a parabola in each direction, which understates α and the polaron's mass where it flattens further out. Where it doesn't reach the phonons' energy, the parabola is fitted where it comes nearest to that, and is rough. In the coupling, a split-off band counts by its Boltzmann factor at 300 K, or is left out if it's over 0.04 eV away and flat in some direction. A polaron's mass is the conductivity mass times the factor that Feynman's whole solution gives for the ellipsoid that best fits its band."]}, "run_times": {"this_property": ["r²SCAN DFPT Γ-point phonons, permittivity and Born charges with their ground state (8 atoms, 5×5×5 k-mesh, 6×6×6 k-mesh for the field's response in a reduced basis): 2.5 min on 16 vCPUs (AMD EPYC).", "r²SCAN single point with band energies, 2 runs (8 atoms, 75 k-points): 6 s (bands at 49 k-points) and 76 s (bands at 169 k-points) on 4 vCPUs.", "Together these used 46 vCPU-minutes."]}}